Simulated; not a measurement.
{"formula": "OsTe2", "space_group": "Pa-3", "property": "relaxed structure and ground state", "method": {"name": "PBE0", "program": "dft", "in_general": "The crystal is relaxed with density functional theory in a plane-wave PAW code, using PBE0, a hybrid functional with a quarter of exact exchange, with spin. DFT starts from a learned potential's guess (PET-MAD or PET-OMat) where that lies near the starting structure, and from the starting structure too where the guess goes far. A few collinear magnetic orders are tried wherever a moment survives, and the relaxation keeps the starting symmetry unless such an order lowers it. All this is at 0 K, for perfectly ordered crystals, without zero-point energy, spin–orbit coupling, a Hubbard U or long-range dispersion forces. Here r²SCAN relaxes each crystal first and searches its magnetic orders. PBE0 then relaxes it again on a coarser k-mesh, and its energy is corrected to the usual mesh by the change that r²SCAN shows between the two. In HSE06, where we tested it, that leaves an error of about 2 meV per atom in an insulator, and up to 20 in a metal. Where both functionals give a crystal no moments and a gap of over 0.15 eV, and r²SCAN shows that the coarser mesh displaces its structure, that is corrected in the same way.", "caveats": ["Spin–orbit coupling, which is left out, may narrow this gap. In our tests on 257 tellurides, pooled over methods from PBE and r²SCAN to hybrids and G₀W₀, it took 0.2 eV off the gap in the median, and up to 0.6."]}, "values": {"volume_Å3_per_atom": 21.84, "density_g_per_cm3": 11.29, "formation_energy_eV_per_atom": -0.277, "band_gap_eV": 1.22, "least_direct_gap_eV": 1.31, "magnetic_order": "none"}, "structure": {"cell": {"a": 6.399}, "sites": [["Os", "4a", 0, 0, 0], ["Te", "8c", 0.3742, 0.3742, 0.3742]], "relaxed_in": "PBE0", "starting_structure": "a measured one from the Crystallography Open Database", "before_relaxation": {"space_group": "Pa-3", "cell": {"a": 6.397}, "sites": [["Os", "4a", 0, 0, 0], ["Te", "8c", 0.3729, 0.3729, 0.3729]]}}, "measured": ["Measured at an unlisted temperature: a = 6.397 Å (Stingl et al., Zeitschrift für Kristallographie 202, 163, 1992; COD 8104490). The relaxed volume is 0.1% larger. In the measured cell, the relaxed fractional coordinates put every atom within 0.02 Å of its measured place."], "notes_on_the_results": {"notes": ["Relaxed OsTe₂: space group Pa-3, 12 atoms in the primitive cell, 21.84 Å³ per atom, 11.29 g/cm³", "Neighbours: Os has 6 Te at 2.65 Å [OsTe₆ octahedron, angles 85 to 95°]. Te has 3 Os at 2.65 Å and 1 Te at 2.79 Å.", "Formation energy: −0.277 eV per atom, from hcp Os (space group P6_3/mmc) and trigonal Te (space group P3_121).", "Magnetism: no moments. No lower state with moments came from a search in r²SCAN, or from a start with high spins in PBE0.", "r²SCAN had relaxed the crystal to 22.27 Å³ per atom.", "Band gap (PBE0): 1.22 eV, indirect, from a point near k = (0.33, 0, 0) to Γ. The least direct gap is 1.31 eV, at Γ. Spin–orbit coupling, which is left out, may narrow this gap. In our tests on 257 tellurides, pooled over methods from PBE and r²SCAN to hybrids and G₀W₀, it took 0.2 eV off the gap in the median, and up to 0.6. On this structure r²SCAN's gap is 0.13 eV, and its least direct gap is 0.30 eV. Here k is in the reciprocal axes of the conventional cell."]}, "run_times": {"this_calculation": ["r²SCAN single point, 7 runs (12 atoms): from 8 s (54 k-points) to 22 s (432 k-points) on 4 vCPUs, summing to 94 s.", "r²SCAN relaxation (12 atoms, 128 k-points, 5 steps): 17 s on 4 vCPUs (Intel Xeon).", "r²SCAN+U single point, 2 runs (12 atoms): 11 s (128 k-points) and 12 s (32 k-points, spin-polarised) on 4 vCPUs (Intel Xeon).", "PBE0 single point, 3 runs (12 atoms, 54 k-points): from 21 s to 56 s (spin-polarised) on 16 vCPUs (AMD EPYC), summing to 1.9 min.", "PBE0 single point, 2 runs (12 atoms, 54 k-points): 32 s and 68 s (spin-polarised) on 16 vCPUs (AMD EPYC).", "PBEsol+U single point (12 atoms, 3×3×3 k-mesh, spin-polarised): 8 s on 4 vCPUs (Intel Xeon).", "PBE0 relaxation (12 atoms, 54 k-points, 5 steps): 57 s on 16 vCPUs (AMD EPYC).", "r²SCAN single point with band energies, 2 runs (12 atoms, 5×5×5 k-mesh): 8 s (bands at 9 k-points) and 9 s (bands at 36 k-points) on 4 vCPUs (AMD EPYC).", "PBE0 single point with band energies (12 atoms, 54 k-points, bands at 1 k-point): 30 s on 16 vCPUs (AMD EPYC).", "Together these used 91 vCPU-minutes."]}}